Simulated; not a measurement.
{"material": "amorphous Sb₃₉S₃₄Se₂₇", "nominal_atomic_percent": {"S": 34.0, "Sb": 39.0, "Se": 27.0}, "how_its_cells_were_made": "A learned potential (a NEP) cooled 6 melts of about 100 atoms (starting temperature 1200 K) at 0.7 to 2.1 K/ps, under 0.3 GPa, and another, PET-MAD, annealed them. VASP, in r²SCAN+rVV10 without spin, then relaxed each glass's atoms and volume at 0 K. The melts were cooled under a load, which was chosen to bring six trial glasses near their measured densities. So fast a quench leaves more disorder than a real glass has, and the composition may really crystallise or unmix.", "cell": "Number 4 of 6. One cell's values scatter about the glass's.", "atoms_in_the_cell": {"S": 35, "Sb": 40, "Se": 28}, "structure": {"method": "A learned potential's quench, last relaxed in r²SCAN+rVV10 by our DFT code.", "cubic_cell_side_angstrom": 14.332, "positions_angstrom": {"S": [[2.78, 3.56, 5.05], [5.33, 13.26, 10.98], [13.88, 4.93, 2.8], [10.31, 8.22, 6.05], [2.5, 5.69, 7.86], [7.25, 7.85, 7.59], [5.05, 10.08, 10.0], [0.83, 12.97, 3.36], [9.23, 12.58, 9.99], [7.43, 6.4, 4.36], [0.31, 5.89, 13.69], [6.68, 2.11, 12.19], [3.08, 7.92, 14.27], [8.94, 11.61, 1.49], [13.9, 0.41, 11.83], [5.54, 4.49, 6.62], [2.88, 6.56, 11.09], [2.93, 4.47, 1.54], [5.78, 4.59, 9.96], [11.05, 3.46, 11.62], [8.17, 10.6, 12.38], [7.02, 1.38, 8.07], [9.5, 5.76, 9.57], [8.15, 9.92, 4.33], [11.88, 0.02, 5.35], [2.83, 1.43, 11.75], [2.1, 12.12, 11.03], [6.18, 14.0, 0.37], [4.54, 10.9, 13.77], [6.76, 14.0, 3.75], [3.78, 10.16, 3.14], [12.15, 13.5, 1.69], [11.99, 10.43, 0.2], [10.08, 11.77, 6.96], [13.58, 7.07, 7.1]], "Sb": [[10.69, 10.8, 11.1], [14.25, 11.68, 12.1], [2.77, 10.05, 1.05], [11.67, 9.88, 7.26], [12.39, 7.99, 0.41], [1.68, 2.75, 2.84], [6.37, 8.56, 5.4], [5.03, 1.34, 10.48], [8.98, 1.01, 6.57], [6.77, 10.84, 2.5], [5.44, 1.99, 6.27], [2.67, 8.95, 11.8], [4.98, 6.9, 9.53], [11.92, 7.39, 4.39], [7.06, 5.21, 11.98], [8.34, 13.09, 12.26], [11.79, 14.27, 10.6], [1.93, 0.34, 5.9], [4.69, 13.48, 2.44], [1.35, 6.39, 1.58], [8.05, 0.47, 1.73], [12.29, 4.94, 7.39], [8.97, 9.52, 0.24], [1.28, 5.5, 5.72], [1.7, 3.96, 13.05], [3.62, 13.0, 12.84], [1.55, 11.3, 5.08], [0.82, 6.73, 9.26], [5.36, 2.61, 14.26], [10.42, 12.43, 4.62], [0.97, 1.5, 10.1], [11.56, 5.83, 10.96], [9.2, 3.35, 10.01], [12.67, 3.93, 0.85], [4.88, 4.94, 4.15], [13.01, 0.79, 3.33], [13.51, 11.48, 2.05], [7.29, 9.99, 8.94], [8.25, 5.01, 6.2], [4.07, 11.57, 8.23]], "Se": [[3.51, 7.01, 4.41], [10.44, 8.9, 9.35], [0.43, 9.15, 2.36], [0.23, 2.23, 0.19], [7.47, 2.98, 1.34], [8.22, 2.76, 4.8], [10.88, 13.61, 12.94], [1.25, 12.01, 0.23], [5.27, 5.22, 13.8], [10.51, 7.28, 12.88], [11.0, 4.97, 5.07], [0.04, 9.01, 11.96], [0.27, 3.89, 10.83], [10.5, 7.39, 2.17], [6.32, 11.4, 6.93], [10.67, 2.36, 8.0], [12.25, 10.61, 4.21], [3.0, 9.37, 7.16], [12.82, 11.96, 9.71], [0.71, 12.79, 7.16], [11.18, 2.34, 2.26], [6.51, 7.74, 11.46], [3.74, 12.83, 5.29], [3.39, 1.31, 7.86], [14.15, 3.35, 6.58], [1.44, 9.35, 8.98], [4.11, 1.64, 2.87], [6.68, 8.66, 1.1]]}}, "density": {"method": "The volume that VASP's r²SCAN+rVV10 gave after the learned potential's quench.", "known_error": "It was about 4% under the measured density in 32 chalcogenide glasses and films.", "g_per_cm3": 4.63}, "thermal_conductivity": {"method": "Calculated by the harmonic theory of Allen and Feldman, in r²SCAN+rVV10 without spin, by our plane-wave PAW DFT code. That relaxed the cell's atoms again at its volume, to 0.003 eV/Å, and found its force constants by perturbation theory, at 300 eV and Γ. They were interpolated to 4×4×4 wavevectors, with the long-ranged forces of the Born charges. A mode's diffusivity sums its couplings to the others by the heat flux, and we gave that sum's delta function a Gaussian's standard deviation of 0.42 meV, which is four spacings of the lower half of the modes. The modes have Bose–Einstein statistics, and the structure is frozen at every temperature. Anharmonicity, the long free paths of sound waves, any electrons' heat and a film's interfaces are left out.", "known_error": "It usually reads low, and it failed its check on changes. For about 35 chalcogenide glasses and films at room temperature, it gave a median of about 0.75 of the measured value, and 0.6 to 1.15 for eight in ten. Most bulk selenides read about 0.7, as did Ge₂Sb₂Te₅, the best-measured film, while one laboratory's films and two Te-rich glasses mostly read high. It followed the changes among bulk Ge–Ga–Se glasses, but among like tellurides it did worse than assuming none. Other temperatures are unchecked, and many such glasses soften or crystallise below 600 K.", "at_300_k_w_per_m_k": 0.183, "along_x_y_and_z_at_300_k_w_per_m_k": [0.176, 0.177, 0.195], "by_temperature_w_per_m_k": {"100 K": 0.155, "150 K": 0.17, "200 K": 0.177, "250 K": 0.18, "300 K": 0.183, "400 K": 0.185, "500 K": 0.186, "600 K": 0.187}}, "notes_on_the_results": {"remarks": ["1 of the 6 melts showed Bragg peaks at first, and ended amorphous only when cooled again, faster."]}, "run_times": ["r²SCAN+rVV10 relaxation, perturbation theory with a field and Allen–Feldman sums in our DFT code (103 atoms): 987 s on 16 vCPUs (AMD EPYC)."]}